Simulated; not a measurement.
{"formula": "YScCu2As4", "space_group": "P4mm", "property": "surface energy and work function", "of": {"face": "(0 0 1)", "terminations": ["Sc, with As at 0.94 Å beneath it as cut", "2 As, with Y at 2.35 Å beneath it as cut"]}, "method": {"name": "r²SCAN on a slab", "program": "dft", "known_error": "In our r²SCAN tests, work functions were 0.2 eV too low on average and up to 0.7 (37 faces of 16 crystals), and five elements' mean surface energies within 21% of measurement; compounds' are untested."}, "notes": ["The surface stress is rough: in our test on one face of a metal, it went from 0.8 to 1.9 N/m with the mesh and the thickness.", "The cut breaks 27.3 Sc–As (2.90 Å) bonds per nm², for the two new faces together.", "The slab's two sides differ, so its energy and stress are their means, and any pair of numbers is in the order of the terminations.", "The slab is bare and stoichiometric. A learned potential (PET-OMat) chose its cut and starting positions, from which r²SCAN relaxed it, with its middle held. A reconstruction may have been missed, and no other thickness was tried."], "structure": {"cell": {"a": 3.828, "c": 9.723}, "sites": [["Y", "1a", 0, 0, 0], ["Sc", "1b", 0.5, 0.5, 0.4658], ["Cu", "2c", 0.5, 0, 0.7248], ["As", "1a", 0, 0, 0.5629], ["As", "1b", 0.5, 0.5, 0.8882], ["As", "2c", 0.5, 0, 0.2419]], "relaxed_in": "r²SCAN", "starting_structure": "a calculated one from the Open Quantum Materials Database", "slab": {"atoms": 16, "thickness_A": 19.4, "surface_cell": {"a": 3.83, "b": 3.83, "gamma": 90.0}}}, "values": {"mean_surface_energy_J_per_m2": 1.29, "work_function_eV": [2.64, 5.6], "mean_tensile_surface_stress_averaged_over_directions_N_per_m": 0.2, "outer_atoms_move_out_from_slab_middle_A": [{"Sc": -0.49}, {"As": 0.07}]}, "ground_state": {"method": "r²SCAN", "program": "dft", "energy_above_hull_meV_per_atom": 14, "magnetic_order": "none"}, "notes_on_the_results": {"notes": ["Another cut of this face gives 0.95 J/m², as the mean of its two sides."]}, "run_times": {"this_property": ["The learned potential PET-OMat, first guess at the structure, which DFT may not use (8 atoms): 6 s on 4 vCPUs (AMD EPYC).", "The learned potential PET-OMat, screening and relaxations of candidate slabs, 3 runs (at most 112 atoms): from 21 s (1 face) to 2.4 min (12 faces) on 16 vCPUs, summing to 3.4 min.", "r²SCAN relaxation in a fixed cell, 5 runs (cell with vacuum): from 35 s (16 atoms, 100 k-points, 4 steps) to 4.7 min (64 atoms, 15 k-points, 6 steps) on 16 vCPUs (Intel Xeon), summing to 13 min.", "r²SCAN single point, 7 runs: from 36 s (16 atoms, 225 k-points, cell with vacuum) to 3.0 min (32 atoms, 120 k-points, cell with vacuum) on 16 vCPUs, summing to 9.2 min.", "r²SCAN single point, 3 runs (8 atoms): from 62 s (1,575 k-points) to 3.1 min (1,650 k-points) on 4 vCPUs (Intel Xeon), summing to 6.0 min.", "Together these used 7.2 vCPU-hours.", "These runs were for 5 cuts of its faces together."]}}